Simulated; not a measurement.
{"material": "Fd-3m MgAl₂O₄(100) on Pnma SrRuO₃(010)", "what": "A dielectric film's permittivity, and the inverse capacitance of its ideal interface, calculated in r²SCAN+rVV10", "check_against_measurements": "The interface capacitance from this method failed its check against measurements, so it is only an ideal, abrupt interface's and shouldn't be taken for a real device's. On six measured capacitors it did worse than guessing, being about 60 m²/F too low for two of amorphous Al₂O₃, for which sapphire stood in, and from 7 too low to 9 too high for the others. The permittivities were far better than guessing, but also missed the bars that were set beforehand: the static one through a few crystals with soft modes, and the electronic one narrowly.", "cell": {"method": "Both lattices are from r²SCAN+rVV10 in VASP, and the electrode is strained to fit the film. This is the pair's smallest fit, whose faces needn't be those that would grow. The learned potential PET-MAD, with D3's dispersion, relaxed 64 placings and chose the endings and how the two lie. The potential has no spin, so it held the electrode rigid, with stand-ins for any Fe or Co. r²SCAN+rVV10 in our DFT code then relaxed the stack to 0.01 eV/Å, within any symmetry that it nearly had, and with the electrode's last 3 Å held where that potential left it. In DFT the electrode started as a ferromagnet. It wasn't searched for unstable modes, and nothing tests whether the two would react.", "film": {"bulk_lattice_lengths_A": [8.062, 8.062, 8.062], "atoms": 77, "thickness_between_outer_atoms_A": 22.6, "plane_at_the_interface_before_relaxing": "2 O and 1 Al"}, "electrode": {"bulk_lattice_lengths_A": [5.531, 7.848, 5.568], "atoms": 30, "thickness_between_outer_atoms_A": 9.8, "plane_at_the_interface_before_relaxing": "4 O and 2 Ru", "strain_in_the_plane": "+3.1% and +2.4%"}, "shortest_distance_across": "1.77 Å, from the electrode's O to the film's Al"}, "definitions": "The permittivity is along the film's normal. For a film of thickness t, 1/C per area is t/(ε ε₀) plus this one interface's inverse capacitance, and a capacitor's other interface adds its own. t counts from where the film would begin if all its atoms had the density of its middle, and each Å by which that plane is moved into the film adds 11.29/ε m²/F. A negative value only means that the film acts thinner than t. The added oxide thickness is the same quantity in Å of SiO₂. The electrode's imperfect screening is included. A small part of that, the Fermi level's rise within its bands, was worked out from its levels outside the program. Here t counts from 1.70 Å above the electrode's highest atom. Our DFT code's own output counts t from the input's dielectric_boundary, midway between the two sides, and lacks that small part, so it prints another value.", "with_relaxed_ions": {"method": "r²SCAN+rVV10, on 5×5 k-points with 0.15 eV of Gaussian smearing. A charged sheet over the film draws in 3×10¹² electrons per cm², and the values come from a straight line through the potential's change in the film. The ions relax in its field, at 0 K, with the film free along its normal and in shear but clamped in its plane. Constant forces cancel those that the first relaxation left.", "program": "Our DFT code (PAW, 500 eV)", "known_error": "The permittivity was a median of 4% from measurements at room temperature, on 39 crystals, but four of the five measured above 30 came out 18 to 110% too high. The inverse capacitance failed its check, and in trials on about 40 stacks a thicker film, a tighter relaxation or an electrode's finer k-mesh moved it by up to 0.8 m²/F, but for one that then fell into another structure.", "warnings": ["Some of these results are doubtful; see the notes after them."], "moment_of_the_cell_bohr_magnetons": 12.0, "errors_from_the_lines_bend_and_any_leak_alone": {"permittivity": 0.1, "inverse_capacitance_m2_per_F": 0.3}, "static_permittivity": 7.97, "inverse_interface_capacitance_m2_per_F": 2.0, "added_oxide_thickness_A": 0.7, "notes_on_the_results": {"warnings": ["The gate stack's results may be inaccurate because the permittivity varies by 1.7% near the middle of the film. Use a thicker film of one material."]}}, "with_frozen_ions": {"method": "r²SCAN+rVV10, on 5×5 k-points with 0.15 eV of Gaussian smearing. A charged sheet over the film draws in 3×10¹² electrons per cm², and the values come from a straight line through the potential's change in the film. The ions are frozen.", "program": "Our DFT code (PAW, 500 eV)", "known_error": "The permittivity was 5% too high on average, against 36 measured crystals. This inverse capacitance wasn't compared with measurements. A k-mesh twice as fine moved it by up to 0.3 m²/F on ten electrodes. VASP repeated it within 0.5 on five of the six stacks that had a value in both codes.", "moment_of_the_cell_bohr_magnetons": 12.0, "errors_from_the_lines_bend_and_any_leak_alone": {"permittivity": 0.005, "inverse_capacitance_m2_per_F": 0.08}, "electronic_permittivity": 2.94, "inverse_interface_capacitance_m2_per_F": 5.1, "added_oxide_thickness_A": 1.8}, "bulk_crystal": {"method": "The dielectric response of the film's bulk crystal in r²SCAN+rVV10, along the film's normal, at 0 K and in a fixed cell", "program": "our DFT code", "known_error": "Against measurements, the electronic value was 5% too high on average (41 crystals). The static one was a median of 5% off (43), but up to 60% too high where a mode is soft, and over three times too high in rutile.", "pressure_at_this_lattice_GPa": 0.7, "static_permittivity": 7.88, "electronic_permittivity": 2.94}, "structure": {"about": "As relaxed above. The first 77 atoms are the film's.", "cell_in_the_plane_A": [[5.7, 0.0], [0.0, 5.7]], "symbols": "O Al O Mg O O Al Al O O Mg O O Al Al O O Mg O O Al Al O O Mg O O Al Al O O Mg O O Al Al O O Mg O O Al Al O O Mg O O Al Al O O Mg O O Al Al O O Mg O O Al Al O O Mg O O Al Al O O Mg O Al O Sr Sr O O O O Ru Ru O O Sr Sr O O O O Ru Ru O O Sr Sr O O O O Ru Ru O O", "positions_A": "4.23 0.38 40.17; 2.91 1.13 39.55; 1.34 1.76 39.61; 5.70 0.26 39.01; 2.86 3.97 37.93; 3.04 1.53 37.80; 1.43 2.77 37.89; 4.29 2.91 37.55; 5.66 1.59 37.55; 5.73 4.13 37.80; 2.96 5.56 36.76; 4.51 2.93 35.75; 1.33 2.87 35.88; 0.12 4.30 35.74; 5.78 1.43 35.71; 1.37 5.71 35.63; 4.52 5.70 35.60; 2.88 2.85 34.70; 0.10 1.28 33.82; 0.11 4.44 33.81; 4.37 -0.01 33.70; 1.52 0.00 33.70; 2.94 4.43 33.59; 2.94 1.27 33.59; 0.08 2.86 32.70; 1.67 0.01 31.79; 4.22 0.00 31.79; 2.94 1.43 31.68; 2.94 4.28 31.68; 4.21 2.85 31.57; 1.67 2.85 31.57; 5.79 0.00 30.67; 2.94 4.13 29.77; 2.94 1.58 29.77; 1.51 2.85 29.66; 4.36 2.85 29.66; 0.09 1.58 29.55; 5.79 4.13 29.55; 2.94 0.00 28.65; 4.52 2.85 27.75; 1.36 2.85 27.75; 0.09 4.28 27.64; 0.09 1.43 27.64; 1.36 0.00 27.53; 4.52 0.00 27.53; 2.94 2.86 26.63; 5.79 1.27 25.73; 5.79 4.43 25.73; 4.36 0.00 25.62; 1.51 0.00 25.62; 2.93 4.43 25.51; 2.94 1.28 25.51; 5.78 2.85 24.61; 1.67 0.00 23.71; 4.21 0.00 23.72; 2.95 1.43 23.60; 2.94 4.29 23.60; 4.20 2.88 23.49; 1.67 2.86 23.49; 5.78 5.65 22.60; 2.93 4.15 21.66; 2.95 1.58 21.69; 1.51 2.85 21.60; 4.34 2.88 21.57; 5.74 1.57 21.55; 0.10 4.09 21.44; 3.01 0.03 20.49; 4.51 2.80 19.56; 1.36 2.73 19.76; 0.13 4.20 19.45; 5.73 1.34 19.75; 1.38 0.07 19.36; 4.65 5.61 19.48; 2.78 2.82 18.42; 0.97 4.02 17.68; 1.73 5.64 17.54; 2.97 1.17 17.55; 3.46 3.93 6.00; 0.61 1.12 6.00; 0.46 4.27 6.00; 3.31 0.79 6.00; 4.92 2.36 7.68; 2.07 2.69 7.68; 3.33 1.10 7.90; 0.48 3.95 7.90; 1.74 5.54 8.12; 4.59 5.21 8.12; 3.19 3.98 9.87; 0.36 1.08 9.88; 0.54 3.62 9.85; 3.35 1.44 9.85; 4.64 5.26 11.49; 1.79 5.50 11.57; 0.47 3.94 11.78; 3.34 1.11 11.77; 2.03 2.65 12.03; 4.88 2.40 12.02; 3.43 3.96 13.75; 0.60 1.12 13.76; 0.36 4.28 13.70; 3.37 0.77 13.68; 4.89 2.38 15.51; 2.04 2.66 15.34; 3.41 1.13 15.59; 0.45 3.92 15.62; 1.70 5.57 15.77; 4.60 5.21 15.84"}, "run_times": ["structure search with the learned potential PET-MAD and D3 (107 atoms): 496 s on 16 vCPUs (AMD EPYC).", "r²SCAN+rVV10 relaxation of the stack in our DFT code (107 atoms): 348 s on 32 vCPUs (AMD EPYC).", "r²SCAN+rVV10 gating of the stack with frozen ions in our DFT code (107 atoms): 592 s on 32 vCPUs (AMD EPYC).", "r²SCAN+rVV10 gating of the stack with relaxed ions in our DFT code (107 atoms): 3,342 s on 60 vCPUs (Intel Xeon).", "r²SCAN+rVV10 dielectric response of the bulk crystal in our DFT code (14 atoms): 46 s on 16 vCPUs (AMD EPYC)."]}